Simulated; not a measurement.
{"formula": "HfVB3", "space_group": "Cmcm", "property": "orbital make-up of the electronic states", "method": {"name": "r²SCAN, with Löwdin's projections of the states", "program": "our DFT code", "known_error": "In our tests on 61 crystals, our DFT code and VASP agreed within 0.05 eV on a centre and 1 point on a share nine times in ten, but another choice of orbitals often changes a share by 10 to 60% of itself, and typically moves a centre by 0.1 eV, or by 0.3 for an early metal's d and 0.7 for a metal's p."}, "notes": ["Our DFT code projects the states on free atoms' orbitals, made orthogonal by Löwdin's method, and our own script averages over energy, so counts and shares are approximate.", "A shell's centre is the mean energy of the middle 80% of its filled states, over all its element's atoms, and its marks are the means around their 10% and 90% points. Its count includes its share of the bonds, so a formally empty shell has one too.", "Energies are from the Fermi level, and states are counted down to −17 eV. A shell may have gaps between its marks, so its centre is a mean and needn't be a level. Weight in a distant band can pull a mark far out, and the centre too.", "Densities of states are of both spins, and are converged to about 5%, except beside narrow peaks and in dips. Those at the Fermi level are averaged over about 0.1 eV, so beside a steep edge they take in its tail.", "The rest of the states lies in shells that aren't named, such as most elements' outer s, or in no orbital, as between the atoms. Most metals' empty p shells aren't projected on, so their neighbours' counts and shares take in part of that weight.", "These states are calculated without spin–orbit coupling, which would split Hf 5d."], "structure": {"cell": {"a": 3.293, "b": 18.906, "c": 3.082}, "sites": [["Hf", "4c", 0, 0.0733, 0.25], ["V", "4c", 0, 0.7932, 0.25], ["B", "4c", 0, 0.3776, 0.25], ["B", "4c", 0, 0.4759, 0.25], ["B", "4c", 0, 0.6724, 0.25]], "relaxed_in": "r²SCAN", "starting_structure": "a calculated one from the Alexandria database"}, "values": {"filled_shells": {"Hf 5d": {"electrons_per_atom": 3.1, "centre_eV": -4.28, "lower_mark_eV": -10.1, "upper_mark_eV": -1.2}, "V 3d": {"electrons_per_atom": 3.8, "centre_eV": -2.29, "lower_mark_eV": -5.3, "upper_mark_eV": -0.6}, "B 2p": {"electrons_per_atom": 2.5, "centre_eV": -4.81, "lower_mark_eV": -9.4, "upper_mark_eV": -2.4}}, "states_at_the_fermi_level_per_eV_per_atom": 0.19, "mean_states_per_eV_per_atom_in_ranges_from_the_fermi_level": {"−1.5 to 0 eV": 0.26, "−0.3 to 0 eV": 0.16, "0 to 0.3 eV": 0.26, "0 to 1.5 eV": 0.43}, "shares_at_the_fermi_level_percent": {"V 3d": 65, "Hf 5d": 19, "B 2p": 14, "the rest": 2}, "states_at_the_fermi_level_per_eV_per_atom_of_its_element": {"Hf 5d": 0.18, "V 3d": 0.61, "B 2p": 0.043}}, "ground_state": {"method": "r²SCAN", "program": "our DFT code", "energy_above_hull_meV_per_atom": 88, "magnetic_order": "none"}, "notes_on_the_results": {"notes": ["Within 1.5 eV of the Fermi level the density of states, per eV and atom and averaged over about 0.1 eV, is highest (0.78) at +1.30 eV. Within 1.5 eV of the Fermi level it is lowest (0.15) at −0.25 eV."]}, "run_times": {"this_property": ["Our DFT code, r²SCAN single point with density of states (10 atoms, 1,452 k-points, 8,400-point k-mesh for the density of states): 46 s on 16 vCPUs (Intel Xeon)."]}}